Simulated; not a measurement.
{"formula": "Hf2RuPt", "space_group": "Cmcm", "property": "electric field gradients and quadrupole couplings", "method": {"name": "r²SCAN", "program": "dft", "known_error": "These runs use's own PAW data, which differ from the ground state's."}, "notes": ["The gradients are for atoms at rest. Vzz is the tensor's principal value of largest size. A coupling is the size of eQVzz/h, for the isotope's tabulated quadrupole moment Q (Stone, IAEA, INDC(NDS)-0833, 2021). A site's number counts its element's sites in the structure's order.", "Spin–orbit coupling is left out, which can move the gradients at and beside Hf and Pt. In our tests it moved some heavy elements' by next to nothing, and Bi's in Bi₂Se₃ by over half.", "We haven't compared a gradient at Pt with measurement, so the known error doesn't cover it."], "caution": "Some of these results are doubtful; see the notes after them.", "values": {"sites": {"Hf1": {"Vzz_1e21_V_per_m2": -2.59, "asymmetry": 0.71, "isotope": "177Hf", "quadrupole_coupling_size_MHz": 211, "highest_NQR_line_MHz": 42.9}, "Hf2": {"Vzz_1e21_V_per_m2": 3.67, "asymmetry": 0.17, "isotope": "177Hf", "quadrupole_coupling_size_MHz": 299, "highest_NQR_line_MHz": 63.9}, "Ru": {"Vzz_1e21_V_per_m2": -5.78, "asymmetry": 0.02, "isotope": "101Ru", "quadrupole_coupling_size_MHz": 64.3, "highest_NQR_line_MHz": 19.3}, "Pt": {"Vzz_1e21_V_per_m2": 28.5, "asymmetry": 0.16, "Vzz_axis": "along a"}}}, "structure": {"cell": {"a": 3.298, "b": 19.64, "c": 4.418}, "sites": [["Hf", "4c", 0, 0.0573, 0.25], ["Hf", "4c", 0, 0.8091, 0.25], ["Ru", "4c", 0, 0.4404, 0.25], ["Pt", "4c", 0, 0.6689, 0.25]], "relaxed_in": "r²SCAN", "starting_structure": "a calculated one from the Alexandria database"}, "ground_state": {"method": "r²SCAN", "program": "dft", "energy_above_hull_meV_per_atom": 52, "magnetic_order": "none"}, "notes_on_the_results": {"notes": ["By Löwdin's projections in the DFT code, Pt's d orbitals hold 8.84 electrons, and dxy + dx²−y² − (dxz + dyz)/2 − dz² is −0.06, with z along the axis of Vzz. These counts move charge from anions to cations, so they compare only between sites with like neighbours, and to about 0.03 electron. A positive imbalance makes Vzz more positive, but uneven p orbitals, which aren't counted, often outweigh it.", "The gradient at Pt is what is left of large parts that cancel.", "At Hf1, Hf2 and Ru, a coarser mesh of k-points may change the gradient by up to a quarter, or by 0.04 × 10²¹ V/m² where it is small."]}, "run_times": {"this_property": ["r²SCAN single point with electric field gradients (8 atoms, 2,750 k-points): 94 s on 16 vCPUs (Intel Xeon).", "r²SCAN single point with electric field gradients on a coarser k-mesh as a check (8 atoms, 1,280 k-points): 2.3 min on 4 vCPUs (Intel Xeon).", "r²SCAN single point (8 atoms, 640 k-points): 56 s on 4 vCPUs (AMD EPYC).", "Together these used 38 vCPU-minutes."]}}